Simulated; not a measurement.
{"formula": "Cd5TeS4", "space_group": "I-4m2", "property": "point defect", "of": {"defect": "S vacancy", "site": ["S", "4f", 0, 0.5, 0.6418]}, "method": {"name": "DD-RSH-CAM supercell at one k-point, with the atoms held where r²SCAN+rVV10 left them after a search in PBEsol, and corrected for its size", "program": "VASP 6.6.1, with our DFT code for the band gap and the permittivities, and pydefect 0.10.1 for the correction", "known_error": "Seven anion vacancies' levels were 0.2 eV from measured ones on average."}, "notes": ["Charges from +2 to −2 were calculated, in a supercell of 50 atoms whose images lie 9.5 Å apart. There, at one mean-value k-point, away from Γ, VASP relaxed 14 defect structures with PBEsol, and then, with r²SCAN+rVV10, the best at each charge that the defect held. A relaxation stops, often at its first step in the second functional, once it is predicted to gain under 4 meV more in the first or 8 meV in the second, and that gain is counted. One that runs out of steps may have up to 50 meV left. The size correction (after Kumagai and Oba) uses a static permittivity of 9.4 to 9.6 by axis. Of two sites it is on the one that is lowest at a charge of +2, by 0.24 eV in PBEsol. Its other charges were started only there, and on another site its levels may differ.", "The remaining notes are on the crystal's structure and ground state.", "Without spin–orbit coupling, a narrow gap in r²SCAN+rVV10 of a compound of Sb, Te, Hg or Tl can be too wide as well as too narrow.", "With spin–orbit coupling a gap in r²SCAN+rVV10 is usually too narrow, so it needn't be nearer the real one than the gap without."], "caution": "The crystal's structure or ground state is in some doubt; see the notes after the results.", "values": {"host_band_gap_eV": 1.76, "stable_charges": [2, 0], "transition_levels": [{"charges": "+2/0", "above_valence_band_eV": 0.99, "below_conduction_band_eV": 0.78}]}, "structure": {"cell": {"a": 4.256, "c": 29.538}, "sites": [["Cd", "2a", 0, 0, 0], ["Cd", "4e", 0, 0, 0.1896], ["Cd", "4e", 0, 0, 0.4056], ["Te", "2c", 0, 0.5, 0.25], ["S", "4f", 0, 0.5, 0.0472], ["S", "4f", 0, 0.5, 0.6418]], "relaxed_in": "r²SCAN+rVV10", "starting_structure": "a calculated one from the Materials Project"}, "ground_state": {"method": "r²SCAN+rVV10", "program": "our DFT code", "energy_above_hull_meV_per_atom": 23, "magnetic_order": "none"}, "notes_on_the_results": {"notes": ["VASP then ran DD-RSH-CAM on five of the defect's structures and on the perfect cell, with the atoms held. Those are the states that were stable in r²SCAN or might become so, and the hybrid hasn't tested any other charge. The valence-band top is the perfect cell's highest level, moved by r²SCAN's step from its k-point to the true top, and the gap of 1.8 eV is DD-RSH-CAM's by our DFT code. These values leave out spin–orbit coupling, which narrows the ground state's gap by 0.15 eV. DD-RSH-CAM's share of exact exchange falls from 100% at short range to 17% at long range, which is the inverse of the crystal's electronic permittivity, and is half way between at 0.4 Å.", "As the Fermi level rises through the gap, the defect's charge goes from +2 to 0. (+2/0) lies 0.99 eV above the valence-band top and 0.78 eV below the conduction-band bottom. It takes more than one electron at once (negative U), and there the charge +1 lies 0.68 eV higher. No negative state was found to be stable in the gap (though the crossing (0/−1) lies only 0.38 eV inside the conduction band).", "Counting from the valence-band top, the study from r²SCAN+rVV10's energies, in HSE06's gap of 1.4 eV, has (+2/0) at 0.51 eV. That puts (+2/0) 0.87 eV below HSE06's conduction-band bottom.", "At a charge of +2, its 4 nearest Cd (at first 2.55 Å away) move by 0.6 to 0.9 Å outwards. At a charge of 0, its 4 nearest Cd (at first 2.55 Å away) move by up to 0.8 Å outwards and 0.8 Å inwards.", "The remaining notes are on the crystal's structure and ground state.", "Learned potentials relaxed some other structures of this formula and put them higher, and DFT didn't calculate them, so one may still be lower."]}, "run_times": {"this_property": ["Our DFT code, r²SCAN DFPT permittivity and Born charges with their ground state (10 atoms, 100 k-points, 675-point k-mesh for the density and further k-points of its own for the field's response): 73 s on 16 vCPUs (AMD EPYC).", "Our DFT code, RPA@r²SCAN dielectric matrix at one q-point with its ground state (10 atoms, 9 k-points, 1,116 empty bands, 150 eV screening cutoff): 52 s on 16 vCPUs (AMD EPYC).", "Our DFT code, DD-RSH-CAM single point (10 atoms, 81 k-points): 2.3 min on 16 vCPUs (AMD EPYC).", "Our DFT code, DD-RSH-CAM's screened stand-in single point with band energies (10 atoms, 81 k-points, bands at 1 k-point): 2.5 min on 16 vCPUs (AMD EPYC).", "Our DFT code, r²SCAN single point, 2 runs (10 atoms): 16 s (49 k-points) and 19 s (144 k-points) on 4 vCPUs.", "Our DFT code, r²SCAN single point with band energies, 2 runs (10 atoms, 100 k-points): 25 s (bands at 16 k-points) and 37 s (bands at 75 k-points) on 4 vCPUs (AMD EPYC).", "Our DFT code, HSE06 single point with band energies (10 atoms, 81 k-points, bands at 1 k-point): 1.8 min on 16 vCPUs (Intel Xeon).", "Our DFT code, r²SCAN single point with band energies (10 atoms, 81 k-points, bands at 4 k-points): 7 s on 4 vCPUs (AMD EPYC 9R45).", "Our DFT code, r²SCAN DFPT Γ-point phonons, permittivity and Born charges with their ground state (10 atoms, 100 k-points, 675-point k-mesh for the density and further k-points of its own for the field's response): 9 s on one H100 GPU.", "pydefect, finite-size charge corrections, 19 runs: 2 to 3 s each on 4 vCPUs, summing to 45 s.", "Its runs, timed or not, include those on the perfect crystal, and the semilocal search for the defect's structures."]}}